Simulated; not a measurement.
{"formula": "C17H18FeO", "space_group": "P1", "property": "electric field gradients and quadrupole couplings", "method": {"name": "r²SCAN+rVV10", "program": "dft", "known_error": "In our tests on 74 crystals, 83 quadrupole couplings of various elements lay typically 10% from the measured ones, and within 25% four times in five, though small ones can be far off."}, "notes": ["The gradients are for atoms at rest. Vzz is the tensor's principal value of largest size. A coupling is the size of eQVzz/h, for the isotope's tabulated quadrupole moment Q (Stone, IAEA, INDC(NDS)-0833, 2021). A site's number counts its element's sites in the structure's order.", "Our tests had no ²H. Where water or a CH₃, NH₃ or NH₄ group turns, a measured coupling is an average, and can be far smaller."], "caution": "Some of these results are doubtful; see the notes after them.", "values": {"sites": {"Fe1": {"Vzz_1e21_V_per_m2": 11.9, "asymmetry": 0.05}, "Fe2": {"Vzz_1e21_V_per_m2": 11.9, "asymmetry": 0.01}, "H1": {"Vzz_1e21_V_per_m2": 2.97, "asymmetry": 0.05, "isotope": "2H", "quadrupole_coupling_size_MHz": 0.205, "highest_NQR_line_MHz": 0.157}, "H2": {"Vzz_1e21_V_per_m2": 2.59, "asymmetry": 0.03, "isotope": "2H", "quadrupole_coupling_size_MHz": 0.179, "highest_NQR_line_MHz": 0.136}, "H3": {"Vzz_1e21_V_per_m2": 2.79, "asymmetry": 0.03, "isotope": "2H", "quadrupole_coupling_size_MHz": 0.193, "highest_NQR_line_MHz": 0.146}, "H4": {"Vzz_1e21_V_per_m2": 2.98, "asymmetry": 0.06, "isotope": "2H", "quadrupole_coupling_size_MHz": 0.206, "highest_NQR_line_MHz": 0.158}, "H5": {"Vzz_1e21_V_per_m2": 2.74, "asymmetry": 0.01, "isotope": "2H", "quadrupole_coupling_size_MHz": 0.19, "highest_NQR_line_MHz": 0.143}, "H6": {"Vzz_1e21_V_per_m2": 2.63, "asymmetry": 0.01, "isotope": "2H", "quadrupole_coupling_size_MHz": 0.182, "highest_NQR_line_MHz": 0.137}, "H7": {"Vzz_1e21_V_per_m2": 2.96, "asymmetry": 0.06, "isotope": "2H", "quadrupole_coupling_size_MHz": 0.204, "highest_NQR_line_MHz": 0.156}, "H8": {"Vzz_1e21_V_per_m2": 2.81, "asymmetry": 0.07, "isotope": "2H", "quadrupole_coupling_size_MHz": 0.194, "highest_NQR_line_MHz": 0.149}, "H9": {"Vzz_1e21_V_per_m2": 2.68, "asymmetry": 0.01, "isotope": "2H", "quadrupole_coupling_size_MHz": 0.185, "highest_NQR_line_MHz": 0.14}, "H10": {"Vzz_1e21_V_per_m2": 2.86, "asymmetry": 0.06, "isotope": "2H", "quadrupole_coupling_size_MHz": 0.197, "highest_NQR_line_MHz": 0.151}, "H11": {"Vzz_1e21_V_per_m2": 2.82, "asymmetry": 0.01, "isotope": "2H", "quadrupole_coupling_size_MHz": 0.195, "highest_NQR_line_MHz": 0.147}, "H12": {"Vzz_1e21_V_per_m2": 3.0, "asymmetry": 0.06, "isotope": "2H", "quadrupole_coupling_size_MHz": 0.207, "highest_NQR_line_MHz": 0.158}, "H13": {"Vzz_1e21_V_per_m2": 2.97, "asymmetry": 0.07, "isotope": "2H", "quadrupole_coupling_size_MHz": 0.206, "highest_NQR_line_MHz": 0.158}, "H14": {"Vzz_1e21_V_per_m2": 2.66, "asymmetry": 0.0, "isotope": "2H", "quadrupole_coupling_size_MHz": 0.184, "highest_NQR_line_MHz": 0.138}, "H15": {"Vzz_1e21_V_per_m2": 2.95, "asymmetry": 0.04, "isotope": "2H", "quadrupole_coupling_size_MHz": 0.204, "highest_NQR_line_MHz": 0.155}, "H16": {"Vzz_1e21_V_per_m2": 2.75, "asymmetry": 0.02, "isotope": "2H", "quadrupole_coupling_size_MHz": 0.19, "highest_NQR_line_MHz": 0.144}, "H17": {"Vzz_1e21_V_per_m2": 2.71, "asymmetry": 0.02, "isotope": "2H", "quadrupole_coupling_size_MHz": 0.187, "highest_NQR_line_MHz": 0.142}, "H18": {"Vzz_1e21_V_per_m2": 3.02, "asymmetry": 0.06, "isotope": "2H", "quadrupole_coupling_size_MHz": 0.208, "highest_NQR_line_MHz": 0.159}, "H19": {"Vzz_1e21_V_per_m2": 2.97, "asymmetry": 0.06, "isotope": "2H", "quadrupole_coupling_size_MHz": 0.205, "highest_NQR_line_MHz": 0.157}, "H20": {"Vzz_1e21_V_per_m2": 2.74, "asymmetry": 0.02, "isotope": "2H", "quadrupole_coupling_size_MHz": 0.189, "highest_NQR_line_MHz": 0.143}, "H21": {"Vzz_1e21_V_per_m2": 3.01, "asymmetry": 0.06, "isotope": "2H", "quadrupole_coupling_size_MHz": 0.208, "highest_NQR_line_MHz": 0.159}, "H22": {"Vzz_1e21_V_per_m2": 3.0, "asymmetry": 0.07, "isotope": "2H", "quadrupole_coupling_size_MHz": 0.207, "highest_NQR_line_MHz": 0.159}, "H23": {"Vzz_1e21_V_per_m2": 2.78, "asymmetry": 0.04, "isotope": "2H", "quadrupole_coupling_size_MHz": 0.192, "highest_NQR_line_MHz": 0.146}, "H24": {"Vzz_1e21_V_per_m2": 2.75, "asymmetry": 0.03, "isotope": "2H", "quadrupole_coupling_size_MHz": 0.19, "highest_NQR_line_MHz": 0.144}, "H25": {"Vzz_1e21_V_per_m2": 3.0, "asymmetry": 0.05, "isotope": "2H", "quadrupole_coupling_size_MHz": 0.208, "highest_NQR_line_MHz": 0.159}, "H26": {"Vzz_1e21_V_per_m2": 2.82, "asymmetry": 0.04, "isotope": "2H", "quadrupole_coupling_size_MHz": 0.195, "highest_NQR_line_MHz": 0.148}, "H27": {"Vzz_1e21_V_per_m2": 2.83, "asymmetry": 0.04, "isotope": "2H", "quadrupole_coupling_size_MHz": 0.195, "highest_NQR_line_MHz": 0.148}, "H28": {"Vzz_1e21_V_per_m2": 2.96, "asymmetry": 0.05, "isotope": "2H", "quadrupole_coupling_size_MHz": 0.205, "highest_NQR_line_MHz": 0.156}, "H29": {"Vzz_1e21_V_per_m2": 2.74, "asymmetry": 0.04, "isotope": "2H", "quadrupole_coupling_size_MHz": 0.19, "highest_NQR_line_MHz": 0.144}, "H30": {"Vzz_1e21_V_per_m2": 2.97, "asymmetry": 0.06, "isotope": "2H", "quadrupole_coupling_size_MHz": 0.205, "highest_NQR_line_MHz": 0.157}, "H31": {"Vzz_1e21_V_per_m2": 2.78, "asymmetry": 0.04, "isotope": "2H", "quadrupole_coupling_size_MHz": 0.192, "highest_NQR_line_MHz": 0.146}, "H32": {"Vzz_1e21_V_per_m2": 3.01, "asymmetry": 0.06, "isotope": "2H", "quadrupole_coupling_size_MHz": 0.208, "highest_NQR_line_MHz": 0.159}, "H33": {"Vzz_1e21_V_per_m2": 2.97, "asymmetry": 0.05, "isotope": "2H", "quadrupole_coupling_size_MHz": 0.205, "highest_NQR_line_MHz": 0.157}, "H34": {"Vzz_1e21_V_per_m2": 2.76, "asymmetry": 0.01, "isotope": "2H", "quadrupole_coupling_size_MHz": 0.191, "highest_NQR_line_MHz": 0.144}, "H35": {"Vzz_1e21_V_per_m2": 3.02, "asymmetry": 0.06, "isotope": "2H", "quadrupole_coupling_size_MHz": 0.209, "highest_NQR_line_MHz": 0.159}, "H36": {"Vzz_1e21_V_per_m2": 2.8, "asymmetry": 0.02, "isotope": "2H", "quadrupole_coupling_size_MHz": 0.194, "highest_NQR_line_MHz": 0.146}, "C1": {"Vzz_1e21_V_per_m2": -0.72, "asymmetry": 0.95}, "C2": {"Vzz_1e21_V_per_m2": 2.14, "asymmetry": 0.48}, "C3": {"Vzz_1e21_V_per_m2": 5.06, "asymmetry": 0.14}, "C4": {"Vzz_1e21_V_per_m2": 1.79, "asymmetry": 0.32}, "C5": {"Vzz_1e21_V_per_m2": 1.87, "asymmetry": 0.13}, "C6": {"Vzz_1e21_V_per_m2": -0.64, "asymmetry": 0.28}, "C7": {"Vzz_1e21_V_per_m2": -1.11, "asymmetry": 0.14}, "C8": {"Vzz_1e21_V_per_m2": 1.67, "asymmetry": 0.18}, "C9": {"Vzz_1e21_V_per_m2": -0.49, "asymmetry": 0.84}, "C10": {"Vzz_1e21_V_per_m2": 1.66, "asymmetry": 0.24}, "C11": {"Vzz_1e21_V_per_m2": -0.46, "asymmetry": 0.5}, "C12": {"Vzz_1e21_V_per_m2": 1.99, "asymmetry": 0.17}, "C13": {"Vzz_1e21_V_per_m2": 1.9, "asymmetry": 0.33}, "C14": {"Vzz_1e21_V_per_m2": 5.12, "asymmetry": 0.14}, "C15": {"Vzz_1e21_V_per_m2": 2.04, "asymmetry": 0.42}, "C16": {"Vzz_1e21_V_per_m2": 0.69, "asymmetry": 0.93}, "C17": {"Vzz_1e21_V_per_m2": 2.04, "asymmetry": 0.33}, "C18": {"Vzz_1e21_V_per_m2": 1.7, "asymmetry": 0.28}, "C19": {"Vzz_1e21_V_per_m2": 2.2, "asymmetry": 0.6}, "C20": {"Vzz_1e21_V_per_m2": 1.68, "asymmetry": 0.18}, "C21": {"Vzz_1e21_V_per_m2": 1.75, "asymmetry": 0.21}, "C22": {"Vzz_1e21_V_per_m2": 1.88, "asymmetry": 0.28}, "C23": {"Vzz_1e21_V_per_m2": 3.84, "asymmetry": 0.31}, "C24": {"Vzz_1e21_V_per_m2": 0.63, "asymmetry": 0.84}, "C25": {"Vzz_1e21_V_per_m2": 1.71, "asymmetry": 0.16}, "C26": {"Vzz_1e21_V_per_m2": 1.6, "asymmetry": 0.16}, "C27": {"Vzz_1e21_V_per_m2": 0.53, "asymmetry": 0.91}, "C28": {"Vzz_1e21_V_per_m2": 1.79, "asymmetry": 0.26}, "C29": {"Vzz_1e21_V_per_m2": 3.85, "asymmetry": 0.32}, "C30": {"Vzz_1e21_V_per_m2": 1.73, "asymmetry": 0.24}, "C31": {"Vzz_1e21_V_per_m2": 1.72, "asymmetry": 0.17}, "C32": {"Vzz_1e21_V_per_m2": 1.68, "asymmetry": 0.27}, "C33": {"Vzz_1e21_V_per_m2": 2.12, "asymmetry": 0.65}, "C34": {"Vzz_1e21_V_per_m2": 1.84, "asymmetry": 0.23}, "O1": {"Vzz_1e21_V_per_m2": -16.8, "asymmetry": 0.2, "Vzz_axis": "at 90° to its shortest bond (to C)", "isotope": "17O", "quadrupole_coupling_size_MHz": 10.4, "highest_NQR_line_MHz": 3.1}, "O2": {"Vzz_1e21_V_per_m2": -16.6, "asymmetry": 0.18, "Vzz_axis": "at 90° to its shortest bond (to C)", "isotope": "17O", "quadrupole_coupling_size_MHz": 10.3, "highest_NQR_line_MHz": 3.06}}}, "structure": {"cell": {"a": 7.757, "b": 9.393, "c": 9.697, "alpha": 101.48, "beta": 102.01, "gamma": 107.66}, "sites": [["Fe", "1a", -0.0045, 0.0024, -0.0025], ["Fe", "1a", 0.4604, 0.4028, 0.7439], ["H", "1a", 0.0822, 0.0851, 0.303], ["H", "1a", 0.0676, 0.6112, 0.7175], ["H", "1a", 0.0872, 0.5637, 0.1169], ["H", "1a", 0.0848, 0.2924, 0.7516], ["H", "1a", 0.1301, 0.4093, 0.46], ["H", "1a", 0.1162, 0.8263, 0.2241], ["H", "1a", 0.1531, 0.0624, 0.7685], ["H", "1a", 0.1847, 0.3149, 0.1731], ["H", "1a", 0.2674, 0.6265, 0.0334], ["H", "1a", 0.2741, 0.1035, 0.543], ["H", "1a", 0.3242, 0.8338, 0.7055], ["H", "1a", 0.3589, 0.2955, 0.9755], ["H", "1a", 0.381, 0.074, 0.0249], ["H", "1a", 0.3798, 0.7075, 0.5726], ["H", "1a", 0.3715, 0.356, 0.4363], ["H", "1a", 0.4119, 0.0319, 0.3306], ["H", "1a", 0.5009, 0.9738, 0.1852], ["H", "1a", 0.5596, 0.1476, 0.7754], ["H", "1a", 0.5624, 0.7256, 0.853], ["H", "1a", 0.5436, 0.3635, 0.2392], ["H", "1a", 0.6558, 0.5626, 0.0371], ["H", "1a", 0.6224, -0.0126, 0.9107], ["H", "1a", 0.6858, 0.7758, 0.4731], ["H", "1a", 0.682, 0.3319, 0.1222], ["H", "1a", 0.7156, 0.549, 0.6029], ["H", "1a", 0.7168, 0.2788, 0.2876], ["H", "1a", 0.7434, 0.1188, 0.4775], ["H", "1a", 0.7357, 0.8852, 0.1427], ["H", "1a", 0.8064, 0.0563, 0.6352], ["H", "1a", 0.8361, 0.4225, 0.8129], ["H", "1a", 0.803, 0.6201, 0.2727], ["H", "1a", 0.8269, 0.8192, 0.7069], ["H", "1a", 0.8568, 0.6786, 0.9218], ["H", "1a", 0.9286, 0.0426, 0.503], ["H", "1a", 0.9037, 0.2512, 0.9284], ["H", "1a", 0.9262, 0.3693, 0.522], ["C", "1a", 0.043, 0.4624, 0.5115], ["C", "1a", 0.0528, 0.2166, 0.1356], ["C", "1a", 0.1125, 0.7262, 0.4935], ["C", "1a", 0.1206, 0.9824, 0.8335], ["C", "1a", 0.1464, 0.8612, 0.0199], ["C", "1a", 0.1655, 0.5804, 0.6606], ["C", "1a", 0.2137, 0.821, 0.1582], ["C", "1a", 0.2204, 0.385, 0.8038], ["C", "1a", 0.2209, 0.6559, 0.1311], ["C", "1a", 0.2422, 0.9871, 0.9686], ["C", "1a", 0.2665, 0.7249, 0.6178], ["C", "1a", 0.2849, 0.5263, 0.7635], ["C", "1a", 0.3659, 0.3864, 0.922], ["C", "1a", 0.3732, 0.6648, 0.2616], ["C", "1a", 0.4041, 0.2036, 0.5844], ["C", "1a", 0.4142, 0.9302, 0.2544], ["C", "1a", 0.4553, 0.3351, 0.5284], ["C", "1a", 0.4725, 0.6143, 0.8571], ["C", "1a", 0.4946, 0.8305, 0.3307], ["C", "1a", 0.5223, 0.5281, 0.9547], ["C", "1a", 0.5572, 0.2255, 0.7073], ["C", "1a", 0.6392, 0.4385, 0.617], ["C", "1a", 0.6535, 0.8712, 0.4398], ["C", "1a", 0.6851, 0.3657, 0.2379], ["C", "1a", 0.7029, 0.3706, 0.7275], ["C", "1a", 0.7544, 0.0444, -0.003], ["C", "1a", 0.7889, 0.0314, 0.5167], ["C", "1a", 0.8132, 0.9906, 0.1202], ["C", "1a", 0.8256, 0.5247, 0.3125], ["C", "1a", 0.9029, 0.1838, 0.0065], ["C", "1a", 0.9493, 0.8528, 0.8001], ["C", "1a", 0.9652, 0.7785, 0.9146], ["C", "1a", 0.9788, 0.5633, 0.4262], ["C", "1a", 0.9973, 0.0971, 0.2055], ["O", "1a", 0.0991, 0.8406, 0.4575], ["O", "1a", 0.3938, 0.555, 0.3034]], "relaxed_in": "r²SCAN+rVV10", "starting_structure": "a measured one from the Crystallography Open Database"}, "ground_state": {"method": "r²SCAN+rVV10", "program": "dft", "energy_above_hull_meV_per_atom": 182, "magnetic_order": "none"}, "notes_on_the_results": {"notes": ["By Löwdin's projections, O1's p orbital along the axis of Vzz holds 1.84 electrons, and the two across it 1.45 each on average; O2's p orbital along the axis of Vzz holds 1.84 electrons, and the two across it 1.45 each on average. These counts move charge from anions to cations, so they compare only between sites with like neighbours, and to about 0.03 electron. In our tests such counts followed large changes of a gradient, but not always those of about 10%.", "Where the asymmetry is near 1, Vzz's sign and axis say little.", "The remaining notes are on the crystal's structure and ground state.", "Its volume ends 5% smaller than in the measured structure from which it began. The calculation leaves out thermal and zero-point expansion.", "In our tests on crystals of molecules, so narrow a gap in r²SCAN+rVV10 was typically 40 to 50% narrower than HSE06's."]}, "run_times": {"this_property": ["r²SCAN+rVV10 single point with electric field gradients (74 atoms, 72 k-points): 78 s on 16 vCPUs (Intel Xeon).", "r²SCAN+rVV10 single point (74 atoms, 72 k-points): 2.0 min on 16 vCPUs (Intel Xeon).", "Together these used 53 vCPU-minutes."]}}